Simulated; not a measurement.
{"film": "amorphous Ga–Zn oxide (Ga:Zn = 1:5)", "defect": "one added H", "method": "Plane-wave PAW DFT in VASP 6.6.1, with the potentials In_d, Ga_d_GW, Zn, O and H, at 450 eV, in a periodic amorphous cell of about 72 metal atoms, made self-consistent at the one k-point (¼, ¼, ¼). Each run begins with a rough one in PBEsol, which in a charged cell gives a BRMIX warning, as it starts from neutral atoms. Every run is a single point at a structure that r²SCAN relaxed in our DFT code, in a cell that a learned potential had quenched. A defect's structure is a minimum from a search about one site. It needn't be the lowest there, nor its charge the stable one. The cell has one defect for about 100 O, and a uniform background cancels any charge. Its O are matched to the perfect film's by the least movement, which also names any vacant site, and a distance from the defect is from the nearest of that site and its H. r²SCAN and LAK are meta-GGAs, and HSE06 is a screened hybrid. A shift is a core electron's binding energy, as XPS sees it, less its element's mean in the perfect cell. An initial-state shift has no hole, and is that of the depth of r²SCAN's 1s level, for the metals too. A shift with the hole comes from the cost in total energy of taking an electron from one atom's O 1s, In 3d, Ga 2p or Zn 2p shell and out of the cell, while the valence electrons relax, without spin, and the atoms and the other core electrons are held. That cost less the 1s level's depth is set against its mean over eight O, or two atoms of that metal, drawn at random from the perfect cell, and the difference is added to the initial-state shift. A defect's cell is aligned with the perfect one on the levels of the half of the atoms that lie furthest from the defect. The atoms described are any hydroxyl's O, the nearest metal to any H on metal and, where electrons are trapped, the nearby metal or pair of metals whose spheres gain most s electrons in r²SCAN. Beside an H, those must also match the metals that hold the electrons in our DFT code. If that leaves no O or no metal, the most changed one is added, which is that within 4 Å whose 1s level the defect moves most, up or down. In, Ga and Zn count as bonded to O within 2.65, 2.35 and 2.5 Å, and to H within 2.45, 2.2 and 2.25, and H to O within 1.3.", "film's_making": "The film is modelled by 7 cubic, periodic and stoichiometric cells of 150 atoms, with no surface and no hydrogen of their own. A learned potential cooled each from a melt, at 30 K/ps from 1,900 to 700 K, at no pressure. Most compositions were cooled more slowly, but those like this one then tend to crystallise. 1 more of this film's cells was dropped for beginning to crystallise. r²SCAN relaxed the cells to zero pressure, though a cube keeps a shear stress of about 1 GPa, and aged them: it put a vacancy (neutral, and +2) or a proton at each O, or a hydride beside each metal atom, relaxed, undid that and relaxed again, and kept any form that was over 0.04 eV lower with no O–O or metal–metal bond. A wider search can still find lower ones. A sputtered or ALD film isn't made so, and its structure may differ.", "known_errors": "An initial-state shift can have the wrong sign beside a defect: in our first 450 or so defects, r²SCAN's hole added 0.4 to 1.0 eV at a hydroxyl, and took 0.3 to 1.0 eV from a metal with trapped electrons, 0.2 ± 0.1 from a hydride's metal and 0.1 ± 0.2 from an O beside a vacancy. Beside a charged defect that was alone, with no free carriers, the shifts would be roughly 0.2 eV higher for each positive charge and lower for each negative one, which can be 100% of them, and that isn't added. The few drawn atoms leave the zero of the shifts with a hole unsure by about 0.04 eV, or 8% of a shift of 0.5 eV. In five defects' cells, a cutoff of 600 eV or four k-points moved r²SCAN's shifts by at most 0.01 eV, or 2% of their mean size. Between gases, such shifts were within about 5% of those of PySCF with all electrons, though each metal had only two or three gases. No larger cell was tried, and no second code has repeated a film.", "lab_check": "Against hydroxyls' measured O 1s shifts in eight crystalline hydroxides and oxyhydroxides, r²SCAN's were 14% (0.16 eV) off on average, mostly too small, which passes our bar of 25%. LAK's and HSE06's were 12% off. In amorphous InGaZnO₄, ZnGa₂O₄ and ZnAl₂O₄, seven separations of O 1s from a metal's line, less the same in that metal's own oxide, were 92% (0.23 eV) off in r²SCAN, which misses that bar, though the sources themselves scatter by 0.1 to 0.3 eV. The shifts of metal–metal bonds in GaSe and InSe had the right sign and were 33% too small, but are too few for a test. No shift at a vacancy or a hydride was checked.", "series": "XPS shifts: added H atoms in amorphous Ga–Zn oxide (Ga:Zn = 1:5)", "cell": {"name": "cell 6, site 72", "atoms_with_no_defect": "Ga12 Zn60 O78", "side_Å": 12.24, "film's_density_g/cm³": 5.27}, "charge": "−1", "hydrogen_is": "a hydroxyl", "atoms_within_4_Å_of_the_defect_or_described_below,_by_their_numbers_in_this_cell,_xyz_in_Å": "H 150: 0.00 0.00 0.00; O 89: 0.03 0.36 0.90; O 107: -0.32 0.09 -2.11; Zn 68: -1.01 -1.96 0.86; Zn 16: 1.16 1.98 0.77; Zn 17: 1.62 0.49 -1.78; Ga 11: 1.29 -0.55 2.23; O 80: 0.91 -2.13 1.35; O 72: -0.55 -2.48 -1.01; Zn 31: -2.07 1.12 -1.50; Zn 19: -2.53 1.04 1.18; O 103: 1.55 2.37 -1.05; O 142: -2.29 -0.78 1.83; O 119: 2.85 -0.70 -1.01; Ga 8: -0.24 -1.69 -2.61; O 120: 2.50 0.87 1.79; Zn 62: 2.30 -2.38 -0.01; Zn 44: -1.63 3.06 0.04; O 92: -0.06 3.19 1.65; O 102: 0.16 -0.36 3.74; Zn 24: 3.82 0.01 0.65", "about_this_form": ["A wider search in r²SCAN has since found a lower form at this site and charge.", "Its H is bonded as at charge +1, and metals nearby trap the two further electrons. Except in Ga-rich films with no In, such forms nearly always lie over their site's form at +1 in HSE06, even with the Fermi level at the conduction edge."], "atoms": [{"line": "O 1s of atom 89", "is": "a hydroxyl's O", "neighbours_(and_how_many_O_each_metal_has)": "Zn at 1.98 Å (4 O), Ga at 2.04 Å (5 O); H at 0.970 Å", "from_the_defect_Å": 0.97, "in_the_perfect_film": "Zn at 1.95 Å (4 O), Zn at 1.96 Å (4 O), Zn at 2.01 Å (4 O), Zn at 2.07 Å (4 O)", "moved_from_there_Å": 1.92, "initial-state_shift_in_r²SCAN_eV": 0.3, "of_which_the_change_from_the_perfect_film_eV": 0.32, "shift_with_the_hole_eV": {"r²SCAN": 1.01, "LAK": 1.15, "HSE06": 1.02}}, {"line": "Zn 2p of atom 44", "is": "a metal with a share of the trapped electrons", "neighbours": "O at 1.92, 1.99 and 2.26 Å; nearest metal Zn at 2.49 Å", "from_the_defect_Å": 3.47, "in_the_perfect_film": "O at 1.87, 1.88, 2.01 and 2.14 Å; nearest metal Zn at 2.76 Å", "moved_from_there_Å": 0.58, "s_electrons_gained_in_r²SCAN": 0.07, "initial-state_shift_in_r²SCAN_eV": 0.8, "of_which_the_change_from_the_perfect_film_eV": 0.76, "shift_with_the_hole_eV": {"r²SCAN": 0.01, "LAK": -0.04, "HSE06": -0.09}}, {"line": "Zn 2p of atom 31", "is": "a metal with a share of the trapped electrons", "neighbours": "O at 1.95, 2.10 and 2.12 Å; nearest metal Zn at 2.51 Å", "from_the_defect_Å": 2.79, "in_the_perfect_film": "O at 1.92, 1.96, 2.00 and 2.08 Å; nearest metal Zn at 2.99 Å", "moved_from_there_Å": 0.27, "s_electrons_gained_in_r²SCAN": 0.06, "initial-state_shift_in_r²SCAN_eV": 0.59, "of_which_the_change_from_the_perfect_film_eV": 0.75, "shift_with_the_hole_eV": {"r²SCAN": 0.01, "LAK": -0.01, "HSE06": -0.05}}], "other_atoms_within_4_Å": {"columns": "the atom (and its neighbours), its distance from the defect in Å, its initial-state shift in r²SCAN, and the change in that from the perfect film, in eV", "rows": ["O 107 (GaZn3) 2.14 0.23 0.09", "Zn 68 (4 O) 2.37 0.04 0.01", "Zn 16 (4 O) 2.42 0.12 -0.32", "Zn 17 (4 O) 2.46 0.18 0.08", "Ga 11 (5 O, was 4 O) 2.63 0.30 -0.16", "O 80 (GaZn2) 2.68 -0.47 -0.33", "O 72 (Ga2Zn) 2.73 -0.18 0.00", "Zn 19 (3 O, was 4 O) 2.98 0.64 0.74", "O 103 (GaZn3) 3.02 -0.34 0.06", "O 142 (Zn4) 3.04 -0.03 -0.01", "O 119 (Zn4) 3.11 0.13 0.09", "Ga 8 (4 O) 3.12 -0.07 0.15", "O 120 (GaZn3) 3.19 0.62 -0.35", "Zn 62 (4 O) 3.31 0.01 0.00", "O 92 (GaZn3) 3.60 0.12 0.00", "O 102 (GaZn3) 3.76 0.33 -0.19", "Zn 24 (4 O) 3.88 0.35 -0.08"]}, "initial-state_shifts_in_r²SCAN_of_the_cell's_77_O_other_than_a_hydroxyl's": {"mean_change_from_the_perfect_film_of_the_9_within_4_Å_eV": -0.07, "greatest_eV": {"here": 0.62, "at_the_same_sites_in_the_perfect_film": 0.97}, "number_over_+0.8_eV": {"here": 0, "at_the_same_sites_in_the_perfect_film": 1}}, "rough_addition_to_the_shifts_beside_the_defect_if_it_were_alone,_with_no_background_or_free_carriers,_as_a_point_charge_in_the_film's_calculated_static_permittivity_eV": -0.25, "mean_seconds_for_one_hole_on_16_vCPUs,_with_the_last_two_starting_from_r²SCAN's_orbitals": {"the start in PBEsol": 181, "r²SCAN": 237, "LAK": 416, "HSE06": 2103}, "run_times": ["r²SCAN ground state, with core levels and field gradients, in VASP, 2 runs (150 to 151 atoms): 402 to 452 s each on 16 vCPUs (AMD EPYC).", "single points with a core hole in r²SCAN, then LAK, then HSE06, in VASP, 3 runs (151 atoms): 2,866 to 3,045 s each on 16 vCPUs (AMD EPYC, Intel Xeon).", "LAK ground state, with core levels and field gradients, in VASP (151 atoms): 550 s on 16 vCPUs (AMD EPYC).", "HSE06 ground state, with core levels and field gradients, in VASP (151 atoms): 2,961 s on 16 vCPUs (AMD EPYC)."]}